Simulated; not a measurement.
{"formula": "NiCoO3", "space_group": "P-1", "property": "Bader charges", "method": {"name": "r²SCAN+U (U = 2.4 eV on Ni and 2.3 eV on Co), with Bader's analysis of the density", "program": "our DFT code", "known_error": "In our tests on over 100 crystals, our DFT code's and VASP's mean charges of an element differed by 0.01 e in the median, and by about 0.3 e at most, in perchlorates, where our DFT code's match a calculation with all the electrons."}, "notes": ["A Bader charge is not an oxidation state: in a salt it's usually smaller, and in an alloy it also counts how the atoms share the space.", "Our own script averages the atoms' charges, and gives any maximum of the density on a bond between two like atoms of a non-metal or metalloid to those atoms.", "The remaining notes are on the crystal's structure and ground state.", "In our tests on oxides, the gap in r²SCAN with a U missed measured ones by 0.5 eV on average, and was about as often too wide as too narrow.", "r²SCAN+U can choose the wrong magnetic order, or give one to a crystal that really has none."], "caution": "The crystal's structure or ground state is in some doubt; see the notes after the results.", "values": {"mean_charges_e": {"Ni": 1.38, "Co": 1.67, "O": -1.02}, "mean_basin_volumes_Å3": {"Ni": 8.3, "Co": 6.7, "O": 10.2}}, "structure": {"cell": {"a": 4.829, "b": 4.831, "c": 5.248, "alpha": 116.44, "beta": 90.66, "gamma": 119.27}, "sites": [["Ni", "2i", 0.146, 0.289, 0.4348], ["Co", "2i", 0.3372, 0.6858, 0.0261], ["O", "2i", 0.0612, 0.787, 0.2265], ["O", "2i", 0.276, 0.8208, 0.7633], ["O", "2i", 0.45, 0.5082, 0.2339]], "relaxed_in": "r²SCAN+U (U = 2.4 eV on Ni and 2.3 eV on Co)", "starting_structure": "a calculated one from the Materials Project"}, "ground_state": {"method": "r²SCAN+U", "program": "our DFT code", "energy_above_hull_meV_per_atom": 67, "magnetic_order": "antiferromagnetic"}, "notes_on_the_results": {"notes": ["The remaining notes are on the crystal's structure and ground state.", "The crystal's relaxation began in space group P1 with 10 atoms in the primitive cell, and ended within 0.03 Å of the higher symmetry of space group P-1.", "Against the structure on which the magnetic orders were first compared, the lowest one's relaxation strains the crystal by up to 1.7% and shifts atoms by up to 0.04 Å."]}, "run_times": {"this_property": ["Our DFT code, r²SCAN+U single point with Bader charges (20 atoms, 210 k-points, spin-polarised): 63 s on 16 vCPUs (AMD EPYC)."]}}